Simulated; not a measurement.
{"formula": "FeSb2S4", "space_group": "Pnma", "property": "orbital make-up of the electronic states", "method": {"name": "r²SCAN, with Löwdin's projections of the states", "program": "our DFT code", "known_error": "In our tests on 61 crystals, our DFT code and VASP agreed within 0.05 eV on a centre and 1 point on a share nine times in ten, but another choice of orbitals often changes a share by 10 to 60% of itself, and typically moves a centre by 0.1 eV, or by 0.3 for an early metal's d and 0.7 for a metal's p."}, "notes": ["Our DFT code projects the states on free atoms' orbitals, made orthogonal by Löwdin's method, and our own script averages over energy, so counts and shares are approximate.", "A shell's centre is the mean energy of the middle 80% of its filled states, over all its element's atoms, and its marks are the means around their 10% and 90% points. Its count includes its share of the bonds, so a formally empty shell has one too.", "Energies are from the valence-band top, and states are counted down to −12 eV, or −17 for Sb 5s, Sb 5p and S 3p. A shell may have gaps between its marks, so its centre is a mean and needn't be a level. Weight in a distant band can pull a mark far out, and the centre too.", "The shares of the highest filled and the lowest empty state are means over any states that are degenerate with them. Those within 0.3 eV can differ, since a flatter band nearby can outweigh that state.", "The rest of the states lies in shells that aren't named, such as most elements' outer s, or in no orbital, as between the atoms. Most metals' empty p shells aren't projected on, so their neighbours' counts and shares take in part of that weight.", "These states are calculated without spin–orbit coupling, which would split Sb 5p.", "The remaining notes are on the crystal's structure and ground state.", "r²SCAN can choose the wrong magnetic order, or give one to a crystal that really has none."], "caution": "The crystal's structure or ground state is in some doubt; see the notes after the results.", "structure": {"cell": {"a": 11.589, "b": 3.753, "c": 14.387}, "sites": [["Fe", "4c", 0.1818, 0.25, 0.1656], ["Sb", "4c", 0.0386, 0.25, 0.6183], ["Sb", "4c", 0.3576, 0.25, 0.4392], ["S", "4c", 0.0737, 0.25, 0.3077], ["S", "4c", 0.201, 0.25, 0.7257], ["S", "4c", 0.2711, 0.25, 0.0081], ["S", "4c", 0.4506, 0.25, 0.5951]], "relaxed_in": "r²SCAN", "starting_structure": "a measured one from the Crystallography Open Database"}, "values": {"filled_shells": {"Fe 3d": {"electrons_per_atom": 6.3, "centre_eV": -3.07, "lower_mark_eV": -4.9, "upper_mark_eV": -0.3}, "Sb 5s": {"electrons_per_atom": 1.8, "centre_eV": -8.87, "lower_mark_eV": -14.3, "upper_mark_eV": -2.2}, "Sb 5p": {"electrons_per_atom": 2.4, "centre_eV": null, "lower_mark_eV": null, "upper_mark_eV": -1.7}, "S 3p": {"electrons_per_atom": 4.7, "centre_eV": -3.41, "lower_mark_eV": -6.5, "upper_mark_eV": -1.3}}, "shares_within_0.3_eV_of_the_valence_band_top_percent": {"Fe 3d": 78, "Sb 5p": 10, "S 3p": 8, "Sb 5s": 1, "the rest": 3}, "shares_within_0.3_eV_of_the_conduction_band_bottom_percent": {"Fe 3d": 52, "Sb 5p": 24, "S 3p": 11, "Sb 5s": 1, "the rest": 12}, "shares_of_the_highest_filled_state_percent": {"Fe 3d": 72, "S 3p": 12, "Sb 5p": 12, "Sb 5s": 1, "the rest": 3}, "shares_of_the_lowest_empty_state_percent": {"Fe 3d": 43, "Sb 5p": 30, "S 3p": 12, "the rest": 14}}, "ground_state": {"method": "r²SCAN", "program": "our DFT code", "energy_above_hull_meV_per_atom": 37, "magnetic_order": "antiferromagnetic"}, "notes_on_the_results": {"notes": ["Part of Sb 5p lies far down, among the s bands, which pull its lower mark down to −12.8 eV, and can pull its centre too, which comes out at −4.94 eV, so neither is given as a value.", "The remaining notes are on the crystal's structure and ground state.", "Without a U, the gap in r²SCAN of a compound with moments on an open d shell can be several times too narrow."]}, "run_times": {"this_property": ["Our DFT code, r²SCAN single point with density of states (56 atoms, 36 k-points, 160-point k-mesh for the density of states, spin-polarised): 5.3 min on 16 vCPUs (AMD EPYC)."]}}